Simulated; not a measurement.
{"formula": "CsYCdSe3", "space_group": "Cmcm", "property": "the gap in a hybrid made for molecules, with unscreened exchange at long range", "method": {"name": "a long-range corrected hybrid, starting from the crystal as relaxed in r²SCAN+rVV10", "program": "dft", "settings": {"hybrid": "LC-wPBE"}, "run_in": "LC-ωPBE", "as_run": ["The DFT code calculated the crystal as relaxed in r²SCAN+rVV10, with no atom moved, in LC-ωPBE, which has no exact exchange at short range and 100% at long range, on PBE."], "in_general": "CAM-B3LYP (Yanai et al., 2004) and LC-ωPBE (Vydrov and Scuseria, 2006) lack a crystal's screening. Spin–orbit coupling and zero-point motion are left out. Allowing for those, in our tests CAM-B3LYP's gaps were 1 to 3 eV too wide in semiconductors and main-group oxides, and LC-ωPBE's 4 to 5, reaching 5 and 7 with partly filled d shells. CAM-B3LYP was within about 1 eV in alkali halides and alkaline-earth fluorides. The DFT code gives the levels and the moments. Our own scripts find the band edges, taking levels between the k-mesh's points from a like hybrid of shorter range."}, "notes": ["The DFT code calculated the crystal as relaxed in r²SCAN+rVV10, with no atom moved, in LC-ωPBE, which has no exact exchange at short range and 100% at long range, on PBE."], "values": {"band_gap_by_LC-ωPBE_in_eV": 7.78}, "structure": {"cell": {"a": 4.247, "b": 15.82, "c": 11.094}, "sites": [["Cs", "4c", 0, 0.2571, 0.25], ["Y", "4a", 0, 0, 0], ["Cd", "4c", 0, 0.5431, 0.25], ["Se", "4c", 0, 0.9407, 0.25], ["Se", "8f", 0, 0.379, 0.5444]], "relaxed_in": "r²SCAN+rVV10", "starting_structure": "a measured one from the Crystallography Open Database"}, "notes_on_the_results": {"notes": ["Band gap (LC-ωPBE): 7.78 eV, direct, at Γ. r²SCAN+rVV10's own gap is 2.66 eV, from Γ to the zone-boundary point k = (0, 1, 0), and its least direct gap is 2.68 eV. Here k is in the reciprocal axes of the conventional cell."]}, "run_times": {"this_calculation": ["LC-ωPBE single point (12 atoms, 24 k-points): 57 s on 16 vCPUs (AMD EPYC).", "The DFT code, double-range-separated hybrid single point with band energies (12 atoms, 24 k-points, bands at 3 k-points): 72 s on 16 vCPUs (AMD EPYC).", "Together these used 34 vCPU-minutes."]}}